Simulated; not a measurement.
{"formula": "MgCoRuO6", "space_group": "P-31c", "property": "Mössbauer parameters", "of": {"nucleus": "99Ru"}, "method": {"name": "r²SCAN", "program": "dft", "known_error": "In our tests its isomer shifts missed 11 measured ones by 0.06 mm/s on average, of a range of 1.9."}, "notes": ["The parameters are for atoms at rest. Velocities are for the γ ray of 89.4 keV. They are calculated without the U, on the structure and in the magnetic order that r²SCAN+U gave. The coupling is eQVzz, for the excited level's tabulated quadrupole moment Q of +231 mb (Stone, IAEA, INDC(NDS)-0833, 2021).", "The hyperfine field rests on the calculated magnetic order, leaves out its orbital and dipolar parts, which can be as large, and isn't given as a value. In our tests on two oxides, with parallel spins, it was 0.9 and 2.9 times the measured one.", "The isomer shift is against Ru metal, from the density at the nucleus by a straight line that is fitted to the measured shifts of 11 sites. Four of those are complex ions, which we calculated in salts of our own choice. We haven't compared this nucleus's calculated couplings with measured ones.", "The gradients are those of the magnetic state, whose order, uneven filling of the orbitals or slight distortion can give a site a gradient or an asymmetry that the structure's symmetry forbids.", "The gradient at Ru depends on how its open d shell is filled, which spin–orbit coupling, left out here, can change. In our tests on four salts of Fe with nearly degenerate d orbitals, the splittings were mostly 1.6 to 3 times too large.", "The remaining notes are on the crystal's structure and ground state.", "r²SCAN+U can choose the wrong magnetic order, or give one to a crystal that really has none."], "caution": "The crystal's structure or ground state is in some doubt; see the notes after the results.", "values": {"sites": {"Ru": {"isomer_shift_mm_per_s": 0.39, "quadrupole_coupling_mm_per_s": 0.33, "Vzz_1e21_V_per_m2": 4.22, "asymmetry": 0, "Vzz_axis": "along c", "contact_hyperfine_field_T": null}}}, "structure": {"cell": {"a": 4.884, "c": 8.828}, "sites": [["Mg", "2b", 0, 0, 0], ["Co", "2c", "1/3", "2/3", 0.25], ["Ru", "2d", "2/3", "1/3", 0.25], ["O", "12i", 0.0017, 0.3569, 0.1339]], "relaxed_in": "r²SCAN+U (U = 2.3 eV on Co)", "starting_structure": "a calculated one from the Alexandria database"}, "ground_state": {"method": "r²SCAN+U", "program": "dft", "energy_above_hull_meV_per_atom": 122, "magnetic_order": "ferromagnetic"}, "notes_on_the_results": {"notes": ["At Ru the calculation gives a contact hyperfine field of −32.7 T, counted as positive along the crystal's net spin moment.", "By Löwdin's projections, Ru's d orbitals hold 5.88 electrons, and dxy + dx²−y² − (dxz + dyz)/2 − dz² is 0.00, with z along the axis of Vzz. These counts move charge from anions to cations, so they compare only between sites with like neighbours, and to about 0.03 electron. A positive imbalance makes Vzz more positive, but uneven p orbitals, which aren't counted, often outweigh it.", "The remaining notes are on the crystal's structure and ground state.", "The Ru ions lie on a symmetry axis and, by a rough count from the net moment, may have their d level partly filled. Uniform strains that split it led to no clearly lower state, but no run started from a Jahn–Teller distortion that alternates from ion to ion. So r²SCAN+U could have missed a gap that needs such a distortion, or an order of the orbitals or charges.", "The crystal comes out as a metal with its U, which suits insulators: a U favours moments, and an order of charges or orbitals that would open a gap can be missed.", "The ground state leaves out spin–orbit coupling, which is strong on Ru, and can change or remove the moments, and with them the order and any gap."]}, "run_times": {"this_property": ["r²SCAN single point (18 atoms, 75 k-points, spin-polarised): 33 s on 4 vCPUs (AMD EPYC).", "r²SCAN single point, 2 runs (18 atoms, 600 k-points, spin-polarised): 27 to 41 s each on 16 vCPUs (AMD EPYC).", "r²SCAN single point with electric field gradients, 2 runs (18 atoms, spin-polarised): 32 s (600 k-points) and 72 s (1,296 k-points) on 16 vCPUs (AMD EPYC).", "Together these used 48 vCPU-minutes."]}}